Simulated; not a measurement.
{"formula": "TaS2I2", "space_group": "P-1", "property": "Bader charges", "method": {"name": "r²SCAN+rVV10, with Bader's analysis of the density", "program": "our DFT code", "known_error": "In our tests on over 100 crystals, our DFT code's and VASP's mean charges of an element differed by 0.01 e in the median, and by about 0.3 e at most, in perchlorates, where our DFT code's match a calculation with all the electrons."}, "notes": ["A Bader charge is not an oxidation state: in a salt it's usually smaller, and in an alloy it also counts how the atoms share the space.", "Our own script averages the atoms' charges, and gives any maximum of the density on a bond between two like atoms of a non-metal or metalloid to those atoms.", "The values leave out spin–orbit coupling.", "The remaining notes are on the crystal's structure and ground state.", "The gap in r²SCAN+rVV10 is typically 20 to 30% too narrow, by our tests."], "structure": {"cell": {"a": 6.813, "b": 6.83, "c": 7.89, "alpha": 89.06, "beta": 64.36, "gamma": 62.89}, "sites": [["Ta", "2i", 0.1226, 0.1201, 0.4989], ["S", "2i", 0.1554, 0.9474, 0.2053], ["S", "2i", 0.181, 0.7745, 0.6252], ["I", "2i", 0.2692, 0.4191, 0.2619], ["I", "2i", 0.3308, 0.1852, 0.7393]], "relaxed_in": "r²SCAN+rVV10", "starting_structure": "a calculated one from the Alexandria database"}, "values": {"mean_charges_e": {"Ta": 1.73, "S": -0.41, "I": -0.45}, "mean_basin_volumes_Å3": {"Ta": 13.3, "S": 24.2, "I": 40.6}}, "ground_state": {"method": "r²SCAN+rVV10", "program": "our DFT code", "energy_above_hull_meV_per_atom": 25, "magnetic_order": "none"}, "run_times": {"this_property": ["Our DFT code, r²SCAN+rVV10 single point with Bader charges (10 atoms, 168 k-points): 31 s on 16 vCPUs (Intel Xeon)."]}}